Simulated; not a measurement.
{"formula": "Na2DyTmSe4", "space_group": "P2/m", "property": "refractive index and optical absorption", "method": {"name": "r²SCAN+rVV10 by independent particles, moved to HSE06's gap, without excitons, local fields, phonons or spin–orbit coupling", "program": "our DFT code", "known_error": "We have no test with 4f electrons held in the core, and in our tests on 54 other crystals with direct gaps over 1.2 eV, it missed the refractive index measured below the gap by 3% on average."}, "notes": ["The 4f electrons of Dy and Tm are held in the core, so every transition from or to them is missing, and the real crystal can absorb light below these onsets.", "The onsets share the error of HSE06's gap. In our tests on six semiconductors with 4f electrons in the core, HSE06's gap was narrower than the measured one, mostly an edge of absorption, by 0.35 eV on average and by up to 0.6.", "The remaining notes are on the crystal's structure and ground state.", "Dy and Tm are calculated as trivalent, with their 4f electrons held in the core, so those moments and levels are left out. Their PAW files are pslibrary's, regenerated with an added f projector that was set by agreement with VASP.", "Tm's empty 4f level may really lie below the conduction band, and narrow the gap.", "The gap in r²SCAN+rVV10 is usually too narrow, unless a real 4f level lies inside it."], "values": {"refractive_index_at_long_wavelengths": 2.37, "electronic_permittivity": 5.6, "refractive_index_at_589_nm": 2.52, "refractive_index_at_589_nm_by_polarisation": {"perpendicular to the ab plane": 2.4, "along b": 2.58, "along a": 2.58}, "birefringence_at_long_wavelengths": 0.132, "birefringence_at_589_nm": 0.179, "abbe_number": null, "onset_of_direct_absorption_at_1_per_μm_eV": 3.62, "onset_above_band_gap_eV": 0.98, "onset_of_direct_absorption_at_10_per_μm_eV": 3.7, "direct_absorption_at_589_nm_per_μm": 0, "efficiency_of_an_ideal_solar_cell_0.5_μm_thick_by_direct_absorption_percent": 0.9}, "structure": {"cell": {"a": 7.061, "b": 4.076, "c": 7.252, "beta": 108.94}, "sites": [["Na", "1a", 0, 0, 0], ["Na", "1e", 0.5, 0.5, 0], ["Dy", "1f", 0, 0.5, 0.5], ["Tm", "1g", 0.5, 0, 0.5], ["Se", "2m", 0.2468, 0, 0.7319], ["Se", "2n", 0.2594, 0.5, 0.2696]], "relaxed_in": "r²SCAN+rVV10", "starting_structure": "a calculated one from the Alexandria database"}, "ground_state": {"method": "r²SCAN+rVV10", "program": "our DFT code", "energy_above_hull_meV_per_atom": 1, "magnetic_order_without_4f_moments": "none"}, "notes_on_the_results": {"notes": ["Every transition is moved up by 0.44 eV, which makes the least direct gap 2.64 eV, as in HSE06. That is also its band gap.", "The transition across r²SCAN+rVV10's least direct gap, at Γ, is weak: its Kane energy 2|p|²/m is 0.01 eV, as a mean over polarisations. That is summed over the 2 transitions within about 0.03 eV of the lowest. The first transition at that point whose mean Kane energy is 1 eV or more lies 1.01 eV higher.", "Direct absorption that is under 1 per μm, but can still matter in a thick piece, begins at the least direct gap of 2.64 eV.", "The polarisations' onsets lie close together: their spread, from where one reaches 1 per μm to where all do, is 0.07 eV.", "Up to 10 eV, the mean ε₂, smoothed by 0.1 eV, has peaks of 12 at 4.1 eV and 10 at 6.7 eV.", "The mean index rises by 0.1324 from 656 to 486 nm, for an Abbe number of 11.5, which doesn't count, since the crystal absorbs at or near those wavelengths.", "Sunlight (AM1.5G) offers 4.6 mA/cm² above the band gap of 2.64 eV, of which a film 500 nm thick on a mirror, with no reflection at its front, absorbs 0.5. With only the radiative loss of a perfect absorber with that gap, a film's efficiency would be 0.9%."]}, "run_times": {"this_property": ["Our DFT code, HSE06 single point with band energies (8 atoms, 54 k-points, bands at 3 k-points): 85 s on 16 vCPUs (Intel Xeon).", "Our DFT code, r²SCAN+rVV10 single point with independent-particle optics (8 atoms, 96 k-points, 48-point k-mesh for the optics, 99 bands, k·p interpolation between the k-points): 90 s on 4 vCPUs (Intel Xeon).", "Our DFT code, r²SCAN+rVV10 single point with independent-particle optics (8 atoms, 96 k-points, 1 k-point for the optics, 25 empty bands): 32 s on 4 vCPUs (Intel Xeon).", "Together these used 31 vCPU-minutes."]}}